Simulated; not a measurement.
{"formula": "C2H12N2O7P2", "space_group": "P-1", "property": "refractive index and optical absorption", "method": {"name": "r²SCAN+rVV10 by independent particles, moved to HSE06's gap, without excitons, local fields, phonons or spin–orbit coupling", "program": "dft", "known_error": "In our tests on three crystals of molecules or rare-gas atoms the refractive index was 6 to 9% too high, partly because their relaxed cells are denser than the measured ones."}, "notes": ["The onsets rest on HSE06's gap, which is too narrow in such crystals, and leave out excitons, which lower a real edge and so take back much of that error, or reverse it. In our two tests, that gap lay 0.3 and 0.4 eV above the measured edge of absorption.", "The remaining notes are on the crystal's structure and ground state.", "In a crystal of molecules, the gap in r²SCAN+rVV10 was typically 35 to 45% narrower than by G₀W₀ in our tests."], "values": {"refractive_index_at_long_wavelengths": 1.54, "electronic_permittivity": 2.37, "refractive_index_at_589_nm": 1.55, "refractive_index_at_589_nm_by_polarisation": {"at 34° from a": 1.54, "at 31° from b": 1.54, "at 28° from c": 1.57}, "birefringence_at_long_wavelengths": 0.033, "birefringence_at_589_nm": 0.034, "abbe_number": 86, "onset_of_direct_absorption_at_1_per_μm_eV": 8.2, "onset_above_band_gap_eV": 0.66, "onset_of_direct_absorption_at_10_per_μm_eV": 9.2, "direct_absorption_at_589_nm_per_μm": 0, "efficiency_of_an_ideal_solar_cell_0.5_μm_thick_by_direct_absorption_percent": 0.0}, "structure": {"cell": {"a": 6.08, "b": 7.492, "c": 9.93, "alpha": 91.7, "beta": 103.74, "gamma": 101.29}, "sites": [["C", "2i", 0.1262, 0.2568, 0.1908], ["C", "2i", 0.1742, 0.278, 0.3473], ["H", "2i", 0.0596, 0.7623, 0.8513], ["H", "2i", 0.0607, 0.1681, 0.3823], ["H", "2i", 0.1415, 0.407, 0.3834], ["H", "2i", 0.1484, 0.5249, 0.1458], ["H", "2i", 0.2172, 0.8066, 0.3596], ["H", "2i", 0.1856, 0.1403, 0.1555], ["H", "2i", 0.2189, 0.4017, 0.028], ["H", "2i", 0.4085, 0.4692, 0.1854], ["H", "2i", 0.41, 0.8242, -0.013], ["H", "2i", 0.4354, 0.289, 0.5239], ["H", "2i", 0.4478, 0.1416, 0.3955], ["H", "2i", 0.4635, 0.6305, 0.6109], ["P", "2i", 0.1497, 0.3109, 0.724], ["P", "2i", 0.4588, 0.0608, 0.7963], ["O", "2i", 0.0826, 0.7377, 0.3932], ["O", "2i", 0.1125, 0.3927, 0.8539], ["O", "2i", 0.2058, 0.1103, 0.7543], ["O", "2i", 0.3368, 0.416, 0.6646], ["O", "2i", 0.3951, 0.7914, 0.0847], ["O", "2i", 0.4235, 0.8715, 0.8439], ["O", "2i", 0.4394, 0.9192, 0.3283], ["N", "2i", 0.237, 0.4227, 0.1348], ["N", "2i", 0.4171, 0.2695, 0.4183]], "relaxed_in": "r²SCAN+rVV10", "starting_structure": "a measured one from the Crystallography Open Database"}, "ground_state": {"method": "r²SCAN+rVV10", "program": "dft", "energy_above_hull_meV_per_atom": 47, "magnetic_order": "none"}, "notes_on_the_results": {"notes": ["Every transition is moved up by 1.31 eV, which makes the least direct gap 7.61 eV, as in HSE06. The band gap in HSE06 is 7.54 eV, and without phonons nothing is absorbed between the two.", "The transition across r²SCAN+rVV10's least direct gap, at Γ, is weak: its Kane energy 2|p|²/m is 0.08 eV, as a mean over polarisations. That is summed over the 2 transitions within about 0.03 eV of the lowest. The first transition at that point whose mean Kane energy is 1 eV or more lies 1.26 eV higher.", "Direct absorption that is under 1 per μm, but can still matter in a thick piece, begins at the least direct gap of 7.61 eV.", "Some polarisation reaches 1 per μm at 8.06 eV, and at 8.40 eV all of them do, a spread of 0.35 eV. The first polarisation lies at 15° from c and the last at 26° from b, 79° apart."]}, "run_times": {"this_property": ["HSE06 single point with band energies (50 atoms, 12 k-points, bands at 7 k-points): 24 s on 16 vCPUs (AMD EPYC).", "r²SCAN+rVV10 single point with independent-particle optics (50 atoms, 48 k-points, 24-point k-mesh for the optics, 200 bands, k·p interpolation between the k-points): 41 s on 16 vCPUs (AMD EPYC).", "r²SCAN+rVV10 single point with independent-particle optics (50 atoms, 48 k-points, 1 k-point for the optics, 83 empty bands): 19 s on 16 vCPUs (AMD EPYC).", "Together these used 22 vCPU-minutes."]}}